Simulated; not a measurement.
{"formula": "Ca5Ga3", "space_group": "I4/mcm", "property": "plasma frequency and Fermi velocity", "method": {"name": "r²SCAN", "program": "The DFT code and BoltzTraP2 26.3.1", "known_error": "In our tests on 28 metals, its plasma frequencies missed the measured ones by 13% in the median and were mostly too high, most of all in the magnets Fe and FeSn, at 1.7 and 2.6 times the measured."}, "notes": ["BoltzTraP2 interpolated the bands from 301 irreducible k-points. The sums over the Fermi surface are at 300 K, without spin–orbit coupling. The plasma frequency is Drude's, unscreened. All electrons are taken to have one mean free path λ, which isn't calculated. Correlations that make electrons heavier are left out.", "These are the figures of the magnetic order that is given, and can change much with that order."], "caution": "The crystal's structure or ground state is in some doubt; see the notes after the results.", "structure": {"cell": {"a": 7.914, "c": 14.886}, "sites": [["Ca", "4c", 0, 0, 0], ["Ca", "16l", 0.1789, 0.6789, 0.1436], ["Ga", "4a", 0, 0, 0.25], ["Ga", "8h", 0.391, 0.891, 0]], "relaxed_in": "r²SCAN", "starting_structure": "a calculated one from the Materials Project"}, "values": {"plasma_frequency_eV": 2.33, "rms_fermi_velocity_1e5_m_per_s": 3.4, "resistivity_times_mean_free_path_1e-16_ohm_m2": 32.7, "lowest_plasma_frequency_eV": 2.16, "highest_plasma_frequency_eV": 2.63, "resistivity_times_mean_free_path_along_best_axis_1e-16_ohm_m2": 26.8, "resistivity_times_mean_free_path_along_worst_axis_1e-16_ohm_m2": 36.8, "spin_polarisation_of_current_percent": 19}, "ground_state": {"method": "r²SCAN", "program": "dft", "energy_above_hull_meV_per_atom": 6, "magnetic_order": "ferromagnetic", "kind_of_order_is_decided_in_this_method": false}, "notes_on_the_results": {"notes": ["The plasma frequency is 2.16 eV in the ab plane and 2.63 along c, with a root mean square of 2.33.", "The resistivity times λ is 36.8 × 10⁻¹⁶ Ω m² in the ab plane and 26.8 along c, with a harmonic mean of 32.7.", "The mean plasma frequency is 1.79 eV for the majority spin and 1.49 eV for the minority spin, which add in squares. In these sums the two spins have 0.29 and 0.24 states per eV and atom, with root-mean-square velocities of 3.52 and 3.23 × 10⁵ m/s. With one relaxation time, the current's spin polarisation is 19%, in favour of the majority spin.", "The remaining notes are on the crystal's structure and ground state.", "The magnetic order is undecided, since the lowest states are too close to rank with confidence. DFT often gives a metal weak moments that the real one lacks, so this one's may not be real."]}, "run_times": {"this_property": ["r²SCAN single point with band energies, 7 runs (16 atoms, 200 k-points, spin-polarised): from 31 s (bands at 27 k-points) to 1.8 min (bands at 320 k-points) on 16 vCPUs (AMD EPYC), summing to 8.6 min.", "BoltzTraP2, band interpolation and Boltzmann transport, 4 runs (16 atoms): from 3 s (20 bands, 50 irreducible k-points) to 5 s (20 bands, 301 irreducible k-points) on 4 vCPUs (AMD EPYC), summing to 16 s.", "Together these used 2.3 vCPU-hours."]}}